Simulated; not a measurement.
{"formula": "Ba2CaO2Cl2", "space_group": "I4/mmm", "property": "refractive index and optical absorption", "method": {"name": "r²SCAN by independent particles, moved to HSE06's gap, without excitons, local fields, phonons or spin–orbit coupling", "program": "dft", "known_error": "In our tests on 54 crystals with direct gaps over 1.2 eV, it missed the refractive index measured below the gap by 3% on average, while Abbe numbers were about a quarter too high, and absorption near the edge was often only half the measured."}, "notes": ["Coordinates of k are in the reciprocal axes of the conventional cell.", "The remaining notes are on the crystal's structure and ground state.", "The gap in r²SCAN is typically 20 to 30% too narrow, by our tests."], "values": {"refractive_index_at_long_wavelengths": 1.82, "electronic_permittivity": 3.31, "refractive_index_at_589_nm": 1.85, "refractive_index_at_589_nm_by_polarisation": {"across c": 1.84, "along c": 1.86}, "birefringence_at_long_wavelengths": 0.017, "birefringence_at_589_nm": 0.02, "abbe_number": 41, "onset_of_direct_absorption_at_1_per_μm_eV": 5.89, "onset_above_band_gap_eV": 1.25, "onset_of_direct_absorption_at_10_per_μm_eV": 6.19, "direct_absorption_at_589_nm_per_μm": 0, "efficiency_of_an_ideal_solar_cell_0.5_μm_thick_by_direct_absorption_percent": 0.0}, "structure": {"cell": {"a": 4.499, "c": 15.643}, "sites": [["Ba", "4e", 0, 0, 0.3905], ["Ca", "2a", 0, 0, 0], ["O", "4c", 0, 0.5, 0], ["Cl", "4e", 0, 0, 0.1815]], "relaxed_in": "r²SCAN", "starting_structure": "a calculated one from the Alexandria database"}, "ground_state": {"method": "r²SCAN", "program": "dft", "energy_above_hull_meV_per_atom": 29, "magnetic_order": "none"}, "notes_on_the_results": {"notes": ["Every transition is moved up by 1.00 eV, which makes the least direct gap 4.64 eV, as in HSE06. That is also its band gap.", "The transition across r²SCAN's least direct gap, at the zone-boundary point k = (0, 0, 1), is forbidden or nearly so: its Kane energy 2|p|²/m is under 0.01 eV. The first transition at that point whose mean Kane energy is 1 eV or more lies 1.33 eV higher.", "Direct absorption that is under 1 per μm, but can still matter in a thick piece, begins at the least direct gap of 4.64 eV.", "Some polarisation reaches 1 per μm at 5.88 eV, and at 5.96 eV all of them do, a spread of 0.09 eV. By axis, it is first reached at 5.88 eV across c and 5.96 eV along c.", "Up to 12 eV, the mean ε₂, smoothed by 0.1 eV, has peaks of 3.4 at 6.9 eV and 6.9 at 9.1 eV.", "The onsets share the error of HSE06's gap. In our tests on crystals other than halides to which it gave 4 to 6 eV, HSE06 missed 14 measured band gaps by 0.4 eV on average, nearly always too narrow, and 28 edges of absorption by as much, either way."]}, "run_times": {"this_property": ["HSE06 single point with band energies (7 atoms, 75 k-points, bands at 4 k-points): 6 s on 16 vCPUs (AMD EPYC).", "r²SCAN single point with independent-particle optics (7 atoms, 100 k-points, 50-point k-mesh for the optics, 74 bands, k·p interpolation between the k-points): 32 s on 4 vCPUs (Intel Xeon).", "r²SCAN single point with independent-particle optics (7 atoms, 100 k-points, 1 k-point for the optics, 31 empty bands): 11 s on 4 vCPUs (Intel Xeon).", "Together these used 4.5 vCPU-minutes."]}}